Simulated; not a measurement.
{"formula": "Cu3VTe2S2", "space_group": "Cmm2", "property": "relaxed structure and formation energy", "method": {"name": "r²SCAN", "program": "dft", "known_error": "On compounds other than oxides and halides in our tests, it missed measured formation enthalpies by 0.06 eV per atom and volumes by 1.6% on average. Its competing phases and elements may have used any of our builds. Put on one zero, their energies agreed within 0.13 meV per atom in nine of ten, but about one magnetic run in fifty ended in another state."}, "notes": ["A learned potential took the relaxation's first steps, and DFT finished it. No distortion of lower symmetry was looked for, except any that an order of spins or orbitals brings, so the crystal may be unstable against one.", "The values with spin–orbit coupling rest on a further run, with no atom moved. All the others leave it out.", "The hull is built from a list of measured and predicted phases of these elements, in the same method. Most of those were relaxed by a learned potential and then loosely by DFT, which in a few left the potential's cell as it was.", "In our tests the cohesive energies of 22 transition metals missed by 0.4 eV per atom on average, and a compound carries its elements' errors in proportion.", "A label such as Cu1 counts that element's sites, in the structure's order.", "The formation energy is relative to fcc Cu, bcc V, trigonal Te and orthorhombic S₈.", "Our list of phases has no other structure of this formula, so none was compared.", "r²SCAN puts Cu's and Ag's filled d levels too high, so such a compound's gap is typically 0.6 to 1.1 eV too narrow, and can close."], "caution": "Some of these results are doubtful; see the notes after them.", "structure": {"cell": {"a": 7.799, "b": 8.202, "c": 5.62}, "sites": [["Cu", "2a", 0, 0, 0], ["Cu", "4c", 0.25, 0.25, 0.4624], ["V", "2a", 0, 0, 0.4808], ["Te", "4d", 0.2679, 0, 0.7401], ["S", "4e", 0, 0.2193, 0.2539]], "relaxed_in": "r²SCAN", "before_relaxation": {"source": "a calculated one, made by putting other elements into a structure from the Materials Project or the Crystallography Open Database and relaxing it with the learned potential PET-OMat", "space_group": "Cmm2", "cell": {"a": 7.787, "b": 8.275, "c": 5.66}, "sites": [["Cu", "2a", 0, 0, 0], ["Cu", "4c", 0.25, 0.25, 0.4646], ["V", "2a", 0, 0, 0.4816], ["Te", "4d", 0.2709, 0, 0.7403], ["S", "4e", 0, 0.2185, 0.2525]]}}, "values": {"formation_energy_eV_per_atom": -0.508, "energy_above_hull_meV_per_atom": 5, "cohesive_energy_eV_per_atom": 3.86, "band_gap_eV": 0.69, "gap_is_direct": false, "least_direct_gap_eV": 1.1, "density_g_per_cm3": 5.18, "volume_Å3_per_atom": 22.47, "magnetic_order": "none", "formation_energy_with_spin_orbit_eV_per_atom": -0.504, "band_gap_with_spin_orbit_eV": 0.63, "least_direct_gap_with_spin_orbit_eV": 1.1, "dimensions_of_bonding": 3, "is_polar": true, "nearest_neighbours_Å": {"V–S": 2.21, "Cu–S": 2.29, "V–Te": 2.55}, "neighbours": {"Cu1": "2 S at 2.30 Å (103° apart), 2 Te at 2.55 Å and 2 V at 2.70 and 2.92 Å [CuS₂Te₂ tetrahedron, angles 103 to 111°]", "Cu2": "2 S at 2.29 Å (118° apart), 2 Te at 2.58 Å and 2 V at 2.83 Å [CuS₂Te₂ tetrahedron, angles 106 to 118°]", "V": "2 S at 2.21 Å (109° apart), 2 Te at 2.55 Å and 6 Cu (1 at 2.70, 4 at 2.83 and 1 at 2.92 Å) [VS₂Te₂ tetrahedron]", "Te": "1 V at 2.55 Å and 3 Cu (1 at 2.55 and 2 at 2.58 Å)", "S": "1 V at 2.21 Å and 3 Cu (2 at 2.29 and 1 at 2.30 Å)"}, "shortest_distances_of_other_pairs_Å": {"Cu–Cu": 3.84}, "lowest_mixture_of_other_formulas": [{"formula": "Cu3VTeS3", "space_group": "R3m", "share_of_atoms": 0.667, "formation_energy_eV_per_atom": -0.617, "structure_is_from": "our own calculations"}, {"formula": "Cu3VTe4", "space_group": "P-43m", "share_of_atoms": 0.333, "formation_energy_eV_per_atom": -0.304, "structure_is_from": "the Materials Project"}], "energy_above_that_mixture_meV_per_atom": 5}, "notes_on_the_results": {"notes": ["With a gap as narrow as this crystal's, r²SCAN can put the wrong valley lowest, as it does in Ge.", "Through its 2 Te and 2 S, each Cu shares edges with 2 V, and corners with 8 Cu (Cu–S/Te–Cu 105 to 117°). Through its 2 Te and 2 S, V shares edges with 6 Cu.", "The relaxed crystal is itself among the listed phases, one built by analogy with a form of Cu₃VSe₂S₂.", "No lower state came from starting with parallel spins.", "The band gap is indirect, from the zone-boundary point k = (0, 1, 0.5) to the zone-boundary point k = (0, 0, 0.5). The least direct gap lies at a point near k = (0, 1, 0.08). Here k is in the reciprocal axes of the conventional cell."]}, "run_times": {"relaxation_and_ground_state": ["r²SCAN single point, 6 runs (8 atoms): from 8 s (105 k-points, light settings) to 20 s (256 k-points) on 4 vCPUs (AMD EPYC), summing to 88 s.", "r²SCAN relaxation (8 atoms, 96 k-points, 6 steps): 23 s on 4 vCPUs (AMD EPYC).", "r²SCAN single point with band energies, 2 runs (8 atoms, 128 k-points): 16 s (bands at 23 k-points) and 34 s (bands at 135 k-points) on 4 vCPUs (AMD EPYC).", "r²SCAN+SOC single point with band energies (8 atoms, 105 k-points, bands at 12 k-points): 14 s on 16 vCPUs (AMD EPYC).", "Together these used 14 vCPU-minutes."]}}